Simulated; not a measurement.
{"formula": "Mn2Te3O8", "space_group": "C2/c", "property": "band gap", "method": {"name": "HSE06, without phonons or spin–orbit coupling, but for the values that name the coupling", "program": "dft", "known_error": "In our tests on eight chalcogenides of divalent manganese, HSE06 missed the measured gap by 0.3 eV on average, and was about 1 eV too narrow in the one oxide."}, "notes": ["Whether the gap is direct is judged in the zone of the magnetic cell, which is twice as large as the crystal's primitive cell and folds its bands.", "Excitations within a partly filled d shell can absorb light far below this gap.", "That is with the moments along c, and is only an estimate, since a magnet's band edges may be other states in the two methods.", "The remaining notes are on the crystal's structure and ground state.", "r²SCAN+U can choose the wrong magnetic order, or give one to a crystal that really has none."], "values": {"band_gap_eV": 3.75, "gap_type": "indirect", "least_direct_gap_eV": 3.79, "band_gap_with_spin_orbit_eV": 3.72, "sizes_of_the_largest_moments_within_atomic_spheres_μB": {"Mn": 4.19}}, "structure": {"cell": {"a": 12.933, "b": 5.411, "c": 11.917, "beta": 97.97}, "sites": [["Mn", "8f", 0.2294, 0.1991, 0.3511], ["Te", "4e", 0, 0.8606, 0.25], ["Te", "8f", 0.1378, 0.1878, 0.0573], ["O", "8f", 0.0762, 0.0756, 0.3528], ["O", "8f", 0.1157, 0.113, 0.6416], ["O", "8f", 0.1967, 0.3598, 0.1874], ["O", "8f", 0.239, 0.4848, 0.9722]], "relaxed_in": "r²SCAN+U (U = 1.7 eV on Mn)", "starting_structure": "a calculated one from the Materials Project"}, "ground_state": {"method": "r²SCAN+U", "program": "dft", "energy_above_hull_meV_per_atom": 0, "band_gap_eV": 2.85, "band_gap_with_spin_orbit_eV": 2.83, "magnetic_order": "antiferromagnetic"}, "notes_on_the_results": {"notes": ["The gap with spin–orbit coupling is HSE06's, less the 0.03 eV that the coupling takes from the gap in r²SCAN+U on this structure."]}, "run_times": {"this_property": ["HSE06 single point with band energies (52 atoms, 8 k-points, bands at 7 k-points, spin-polarised): 1.8 min on 32 vCPUs (AMD EPYC)."]}}